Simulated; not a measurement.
{"formula": "SrIn2CrF8", "space_group": "P-1", "property": "orbital make-up of the electronic states", "method": {"name": "r²SCAN+U (U = 1 eV on Cr), with Löwdin's projections of the states", "program": "our DFT code", "known_error": "In our tests on eleven compounds of Cr to Ni, VASP's U, which acts on other orbitals than our DFT code's, gave the d states 1 to 9 points more of the valence edge, in one made the lowest empty state another band's, and moved the d states' centre up by up to 0.4 eV and the anion's p down by up to 0.6 in the five where those were compared, while another choice of orbitals often changes a share by 10 to 60% of itself."}, "notes": ["Our DFT code projects the states on free atoms' orbitals, made orthogonal by Löwdin's method, and our own script averages over energy, so counts and shares are approximate.", "A shell's centre is the mean energy of the middle 80% of its filled states, over all its element's atoms, and its marks are the means around their 10% and 90% points. Its count includes its share of the bonds, so a formally empty shell has one too.", "What a shell has below the lowest energy that is counted, as in the 2s bands of N, O and F, is left out, so its count can be short.", "Energies are from the valence-band top, and states are counted down to −12 eV, or −17 for In 5s. A shell may have gaps between its marks, so its centre is a mean and needn't be a level. Weight in a distant band can pull a mark far out, and the centre too.", "The U lowers the filled states of the shell that it acts on and raises the empty ones, so these figures depend on its size.", "The shares of the highest filled and the lowest empty state are means over any states that are degenerate with them. Those within 0.3 eV can differ, since a flatter band nearby can outweigh that state.", "The rest of the states lies in shells that aren't named, such as most elements' outer s, or in no orbital, as between the atoms. Most metals' empty p shells aren't projected on, so their neighbours' counts and shares take in part of that weight.", "The empty d shell of Sr is projected on for the shares, and not for the counts.", "The d shell of Sr is wide enough to take in part of the neighbours' states, so its weight in the filled states can be too high.", "These states are calculated without spin–orbit coupling, which would split In 5p.", "The remaining notes are on the crystal's structure and ground state.", "In our tests on five chlorides and bromides, the gap in r²SCAN with a U was up to 1.5 eV too narrow. We have tested no fluoride, whose gap may be several eV too narrow.", "r²SCAN+U can choose the wrong magnetic order, or give one to a crystal that really has none."], "caution": "The crystal's structure or ground state is in some doubt; see the notes after the results.", "values": {"filled_shells": {"In 5s": {"electrons_per_atom": 0.8, "centre_eV": -4.45, "lower_mark_eV": -7.5, "upper_mark_eV": -1.1}, "In 5p": {"electrons_per_atom": 0.8, "centre_eV": -3.94, "lower_mark_eV": -6.4, "upper_mark_eV": -1.1}, "Cr 3d": {"electrons_per_atom": 4.3, "centre_eV": -1.2, "lower_mark_eV": -5.8, "upper_mark_eV": -0.1}, "F 2p": {"electrons_per_atom": 5.6, "centre_eV": -4.8, "lower_mark_eV": -6.4, "upper_mark_eV": -3.6}}, "shares_within_0.3_eV_of_the_valence_band_top_percent": {"Cr 3d": 81, "F 2p": 10, "In 5p": 1, "In 5s": 1, "Sr 4d": 1, "the rest": 7}, "shares_within_0.3_eV_of_the_conduction_band_bottom_percent": {"In 5s": 53, "F 2p": 12, "In 5p": 11, "Cr 3d": 4, "Sr 4d": 1, "the rest": 18}, "shares_of_the_highest_filled_state_percent": {"Cr 3d": 79, "F 2p": 10, "In 5s": 2, "In 5p": 2, "the rest": 6}, "shares_of_the_lowest_empty_state_percent": {"In 5s": 54, "F 2p": 11, "In 5p": 11, "Sr 4d": 1, "the rest": 22}, "other_spins_edge_below_the_valence_band_top_eV": 0.94, "other_spins_edge_above_the_conduction_band_bottom_eV": 0.05, "top_and_bottom_have_opposite_spins": false}, "structure": {"cell": {"a": 5.146, "b": 5.455, "c": 6.455, "alpha": 92.06, "beta": 93.11, "gamma": 92.04}, "sites": [["Sr", "1a", 0, 0, 0], ["In", "2i", 0.4588, 0.5388, 0.7149], ["Cr", "1b", 0, 0, 0.5], ["F", "2i", 0.0931, 0.7363, 0.681], ["F", "2i", 0.1593, 0.23, 0.7161], ["F", "2i", 0.2976, 0.606, 0.0378], ["F", "2i", 0.3789, 0.1013, 0.2281]], "relaxed_in": "r²SCAN+U (U = 1 eV on Cr)", "starting_structure": "a calculated one from the Alexandria database"}, "ground_state": {"method": "r²SCAN+U", "program": "our DFT code", "energy_above_hull_meV_per_atom": 79, "magnetic_order": "ferromagnetic", "kind_of_order_is_decided_in_this_method": false}, "notes_on_the_results": {"notes": ["The remaining notes are on the crystal's structure and ground state.", "The magnetic order is undecided, since the lowest states are too close to rank with confidence.", "The electrons with a U may settle in several states, and this is the lowest that a search found in this cell."]}, "run_times": {"this_property": ["Our DFT code, r²SCAN+U single point with density of states, 2 runs (12 atoms, 100 k-points, 990-point k-mesh for the density of states, spin-polarised): 60 to 63 s each on 16 vCPUs (AMD EPYC).", "Of these, the runs added for the analysis of the shells (methods run: r²SCAN+U) used 16 vCPU-minutes.", "Of these, the runs added for the analysis of the band edges (methods run: r²SCAN+U) used 17 vCPU-minutes.", "A calculation may also rest on runs that weren't added for it."]}}